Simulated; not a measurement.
{"material": "amorphous Zr₅₀Ti₃₀Pb₂₀ oxide", "nominal_atomic_percent": {"O": 64.29, "Pb": 7.14, "Ti": 10.71, "Zr": 17.86}, "how_its_cells_were_made": "The learned potential PET-MAD-S 1.6 cooled 6 melts of about 101 atoms (starting temperature 3700 to 4400 K) at 80 to 96 K/ps, with its pressure corrected to DFT's, to 45% of their starting temperature, and then to 300 K in a few ps. VASP, in r²SCAN+rVV10 without spin, then relaxed each glass's atoms and volume at 0 K. Springs kept the hot anions from pairing. So fast a quench leaves more disorder than a real glass has, and the composition may really crystallise or unmix.", "cell": "Number 2 of 6. One cell's values scatter about the glass's.", "atoms_in_the_cell": {"O": 65, "Pb": 7, "Ti": 11, "Zr": 18}, "structure": {"method": "A learned potential's quench, last relaxed in r²SCAN+rVV10 by our DFT code.", "cubic_cell_side_angstrom": 11.032, "positions_angstrom": {"O": [[10.29, 2.1, 4.92], [10.76, 1.35, 1.85], [1.23, 10.46, 0.96], [1.54, 6.78, 1.51], [6.45, 7.77, 9.96], [2.77, 10.72, 4.36], [1.79, 2.19, 3.57], [4.96, 8.64, 7.97], [7.5, 10.15, 9.95], [7.19, 8.31, 1.27], [9.51, 8.17, 4.16], [4.46, 9.98, 10.2], [7.13, 10.12, 7.06], [6.77, 8.94, 4.03], [9.03, 1.38, 10.44], [7.74, 1.59, 1.74], [2.46, 3.58, 1.28], [10.56, 1.02, 8.42], [10.04, 3.87, 8.98], [5.51, 3.83, 6.88], [7.4, 1.94, 4.3], [3.93, 7.47, 10.1], [3.59, 10.96, 7.81], [1.24, 0.88, 6.42], [3.81, 6.16, 7.46], [6.08, 1.28, 7.63], [3.62, 2.42, 9.18], [5.27, 4.12, 3.94], [0.06, 4.48, 5.69], [9.08, 7.0, 9.33], [10.13, 9.49, 10.59], [4.47, 1.9, 2.84], [7.06, 4.53, 2.18], [6.02, 6.31, 5.11], [1.5, 10.65, 9.31], [6.81, 6.2, 7.95], [9.71, 7.45, 1.16], [2.22, 8.61, 7.26], [1.22, 3.29, 7.6], [5.22, 4.97, 9.66], [3.29, 2.15, 6.22], [1.1, 7.38, 4.99], [1.03, 6.21, 7.73], [7.96, 5.28, 10.9], [2.72, 4.35, 4.98], [7.83, 6.66, 3.1], [1.45, 8.07, 10.17], [3.55, 7.07, 5.07], [1.12, 8.94, 2.94], [7.52, 3.5, 8.95], [9.85, 4.38, 2.83], [5.48, 6.34, 1.06], [1.16, 1.96, 10.33], [8.58, 10.98, 5.11], [3.69, 5.68, 2.82], [5.38, 3.29, 0.79], [10.62, 9.52, 6.31], [6.03, 1.27, 10.11], [5.29, 0.32, 5.45], [8.84, 10.23, 2.3], [4.05, 8.38, 2.22], [8.56, 1.69, 7.06], [9.25, 5.45, 7.2], [5.99, 10.54, 1.12], [10.89, 10.81, 4.11]], "Pb": [[5.0, 10.4, 3.32], [10.87, 8.28, 8.35], [8.95, 4.09, 4.97], [7.55, 7.91, 6.04], [3.71, 1.63, 0.31], [0.25, 3.42, 0.9], [2.45, 5.83, 10.59]], "Ti": [[0.01, 8.86, 4.64], [9.07, 2.3, 8.82], [5.26, 6.96, 8.69], [6.13, 4.87, 0.2], [0.01, 4.73, 7.5], [8.11, 8.64, 2.92], [7.2, 0.52, 0.22], [8.27, 5.37, 8.73], [2.32, 7.06, 6.47], [7.08, 0.7, 6.06], [3.5, 0.43, 5.96]], "Zr": [[6.31, 2.68, 2.73], [5.84, 5.96, 3.12], [5.51, 3.0, 8.62], [5.25, 8.52, 0.5], [0.51, 8.46, 0.92], [4.55, 5.1, 5.81], [10.94, 0.4, 10.59], [2.96, 9.22, 9.08], [1.94, 1.49, 8.39], [5.86, 10.54, 8.61], [9.12, 0.93, 3.29], [1.33, 2.84, 5.48], [1.33, 0.21, 2.9], [8.37, 8.33, 10.64], [8.85, 5.62, 1.76], [3.3, 3.6, 3.08], [2.59, 7.34, 3.24], [10.22, 0.51, 6.33]]}}, "density": {"method": "The volume that VASP's r²SCAN+rVV10 gave after the learned potential's quench.", "known_error": "It was 4% from the measured density (root mean square) in 45 oxide glasses and dense films.", "g_per_cm3": 5.76}, "thermal_conductivity": {"method": "Calculated by the harmonic theory of Allen and Feldman, in r²SCAN+rVV10 without spin, by our plane-wave PAW DFT code. That relaxed the cell's atoms again at its volume, to 0.003 eV/Å, and found its force constants by perturbation theory, at 500 eV and Γ. They were interpolated to 4×4×4 wavevectors, with the long-ranged forces of the Born charges. A mode's diffusivity sums its couplings to the others by the heat flux, and we gave that sum's delta function a Gaussian's standard deviation of 1.1 meV, which is four spacings of the lower half of the modes. The modes have Bose–Einstein statistics, and the structure is frozen at every temperature. Anharmonicity, the long free paths of sound waves, any electrons' heat and a film's interfaces are left out.", "known_error": "It usually reads low, and it failed its check on films. For about 55 bulk oxide glasses at room temperature, it gave a median 0.8 of the measured value, and 0.65 to 1.1 for eight in ten. About a quarter of those were measured as diffusivities, which we multiplied by our own heat capacities. For 19 oxide and nitride films the median was 0.8 too, but that range was 0.5 to 1.6, and it predicted the changes between one laboratory's films no better than assuming none. In–Zn and In–Ga–Zn oxides read 0.45 to 0.75, and no oxide of Hf or Zr could be checked. Other temperatures are nearly unchecked, and the cold values can be much lower still, as Si₃N₄'s was at 100 K.", "at_300_k_w_per_m_k": 0.849, "along_x_y_and_z_at_300_k_w_per_m_k": [0.902, 0.788, 0.858], "by_temperature_w_per_m_k": {"100 K": 0.391, "150 K": 0.568, "200 K": 0.697, "250 K": 0.787, "300 K": 0.849, "400 K": 0.926, "500 K": 0.968, "600 K": 0.993}}, "dielectric_response": {"method": "Perturbation theory in r²SCAN+rVV10 by our DFT code, on a shifted 2×2×2 mesh, with the ions' part from the harmonic modes at Γ. One soft mode can dominate that part in a cell.", "known_error": "These weren't themselves checked against measurements. In 356 oxide cells both constants were a median 2% above those of a method in VASP, whose static constant erred by about 25% against measured oxides. That one was 1.6 to 1.8 times too high for five of nine films with much La or Zr, and only 0.4 to 0.6 of the four highest measured constants, those of Nb₂O₅, SrTa₂O₆, LaLuO₃ and a bismuth borate.", "electronic_dielectric_constant": 5.0, "static_dielectric_constant": 25.7, "mean_born_charges_e": {"O": -2.62, "Pb": 3.28, "Ti": 4.89, "Zr": 5.19}}, "run_times": ["r²SCAN+rVV10 relaxation, perturbation theory with a field and Allen–Feldman sums in our DFT code (101 atoms): 731 s on 16 vCPUs (AMD EPYC)."]}